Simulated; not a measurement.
{"formula": "ZrBr2Cl2", "space_group": "P2/c", "property": "Bader charges", "method": {"name": "r²SCAN+rVV10, with Bader's analysis of the density", "program": "our DFT code", "known_error": "In our tests on over 100 crystals, our DFT code's and VASP's mean charges of an element differed by 0.01 e in the median, and by about 0.3 e at most, in perchlorates, where our DFT code's match a calculation with all the electrons."}, "notes": ["A Bader charge is not an oxidation state: in a salt it's usually smaller, and in an alloy it also counts how the atoms share the space.", "Our own script averages the atoms' charges, and gives any maximum of the density on a bond between two like atoms of a non-metal or metalloid to those atoms.", "The remaining notes are on the crystal's structure and ground state.", "The gap of a halide in r²SCAN+rVV10 is typically 25 to 35% too narrow, by our tests."], "structure": {"cell": {"a": 6.32, "b": 7.918, "c": 6.214, "beta": 104.38}, "sites": [["Zr", "2e", 0, 0.1555, 0.25], ["Br", "4g", 0.2635, 0.3573, 0.4759], ["Cl", "4g", 0.2255, 0.0998, 0.9794]], "relaxed_in": "r²SCAN+rVV10", "starting_structure": "a calculated one, made by putting other elements into a structure from the Materials Project or the Crystallography Open Database and relaxing it with the learned potential PET-OMat"}, "values": {"mean_charges_e": {"Zr": 2.32, "Br": -0.5, "Cl": -0.66}, "mean_basin_volumes_Å3": {"Zr": 12.4, "Br": 39.0, "Cl": 29.8}}, "ground_state": {"method": "r²SCAN+rVV10", "program": "our DFT code", "energy_above_hull_meV_per_atom": 0, "magnetic_order": "none"}, "run_times": {"this_property": ["Our DFT code, r²SCAN+rVV10 single point with Bader charges (10 atoms, 126 k-points): 26 s on 4 vCPUs (Intel Xeon)."]}}